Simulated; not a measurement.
{"formula": "CaHf2Ir3", "space_group": "P4/mmm", "property": "electric field gradients and quadrupole couplings", "method": {"name": "r²SCAN", "program": "our DFT code", "known_error": "In our tests on 74 crystals, none a known magnet or with a U, 83 quadrupole couplings lay typically 10% from the measured ones, but small ones can be far off, and in four salts with nearly degenerate d orbitals Fe's Mössbauer splittings were mostly 1.6 to 3 times too large."}, "notes": ["The gradients are for atoms at rest. Vzz is the tensor's principal value of largest size. A coupling is the size of eQVzz/h, for the isotope's tabulated quadrupole moment Q (Stone, IAEA, INDC(NDS)-0833, 2021). A site's number counts its element's sites in the structure's order. The gradients are calculated with harder PAW data than usual, which can change the gradients at elements other than Ir by about a tenth.", "Spin–orbit coupling is left out, which can move the gradients at and beside Hf and Ir. In our tests it moved some heavy elements' by next to nothing, and Bi's in Bi₂Se₃ by over half.", "The gradients are those of the magnetic state, whose order, uneven filling of the orbitals or slight distortion can give a site a gradient or an asymmetry that the structure's symmetry forbids. Where it makes a site's atoms differ, the largest is given. An NQR line leaves out the hyperfine field of that order, which would split it."], "caution": "Some of these results are doubtful; see the notes after them.", "structure": {"cell": {"a": 3.214, "c": 10.696}, "sites": [["Ca", "1a", 0, 0, 0], ["Hf", "2g", 0, 0, 0.3376], ["Ir", "1d", 0.5, 0.5, 0.5], ["Ir", "2h", 0.5, 0.5, 0.2005]], "relaxed_in": "r²SCAN", "starting_structure": "a calculated one from the Alexandria database"}, "values": {"sites": {"Ca": {"Vzz_1e21_V_per_m2": -2.93, "asymmetry": 0.0, "isotope": "43Ca", "quadrupole_coupling_size_MHz": 2.89, "highest_NQR_line_MHz": 0.62}, "Hf": {"Vzz_1e21_V_per_m2": 0.54, "asymmetry": 0.0, "isotope": "177Hf", "quadrupole_coupling_size_MHz": 43.9, "highest_NQR_line_MHz": 9.42}}}, "ground_state": {"method": "r²SCAN", "program": "our DFT code", "energy_above_hull_meV_per_atom": 0, "magnetic_order": "ferromagnetic", "kind_of_order_is_decided_in_this_method": false}, "notes_on_the_results": {"notes": ["By Löwdin's projections, Ir1's d orbitals hold 8.04 electrons, and dxy + dx²−y² − (dxz + dyz)/2 − dz² is −0.06, with z along the axis of Vzz; Ir2's d orbitals hold 8.07 electrons, and dxy + dx²−y² − (dxz + dyz)/2 − dz² is −0.15, with z along the axis of Vzz. These counts move charge from anions to cations, so they compare only between sites with like neighbours, and to about 0.03 electron. A positive imbalance makes Vzz more positive, but uneven p orbitals, which aren't counted, often outweigh it.", "The gradient at Ir1 and Ir2 is less sure than the known error says. In our repeats of gradients over 0.3 × 10²¹ V/m² that passed our other checks, our DFT code's and VASP's sizes differed by over a quarter at 17 of 48 sites of Ni and 12 of 44 of Ir, against 4% of all others.", "At Ca and Hf, a coarser mesh of k-points may change the gradient by up to a quarter, or by 0.04 × 10²¹ V/m² where it is small.", "The remaining notes are on the crystal's structure and ground state.", "The magnetic order is undecided, since the lowest states are too close to rank with confidence. DFT often gives a metal weak moments that the real one lacks, so this one's may not be real."]}, "run_times": {"this_property": ["Our DFT code, r²SCAN single point with electric field gradients, 2 runs (6 atoms, spin-polarised, 800 eV cutoff): 2.5 min (3,610 k-points) and 3.2 min (1,568 k-points) on 16 vCPUs (AMD EPYC).", "Our DFT code, r²SCAN single point (6 atoms, 968 k-points, spin-polarised): 76 s on 4 vCPUs (AMD EPYC).", "Together these used 96 vCPU-minutes."]}}